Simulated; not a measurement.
{"formula": "TbRe2", "space_group": "P6_3/mmc", "property": "Bader charges", "method": {"name": "r²SCAN, with Bader's analysis of the density", "program": "our DFT code", "known_error": "In our tests on ten compounds of lanthanides with 4f in the core, our DFT code's charge on the lanthanide was 0.03 to 0.08 e higher than VASP's, and no other element's differed by more."}, "notes": ["A Bader charge is not an oxidation state: in a salt it's usually smaller, and in an alloy it also counts how the atoms share the space.", "Our own script averages the atoms' charges, and gives any maximum of the density on a bond between two like atoms of a non-metal or metalloid to those atoms.", "Electrons between the atoms, as in an electride, count as an atom's unless the density has a maximum there.", "The values leave out spin–orbit coupling.", "The remaining notes are on the crystal's structure and ground state.", "Tb is calculated as trivalent, with its 4f electrons held in the core, so their moment and levels are left out. Its PAW file is pslibrary's, regenerated with an added f projector that was set by agreement with VASP.", "The ground state's values with spin–orbit coupling are our DFT code's without it, plus the changes that VASP finds in r²SCAN, since our DFT code can't add it with our PAW files that hold 4f electrons in the core."], "values": {"mean_charges_e": {"Tb": 1.47, "Re": -0.73}, "mean_basin_volumes_Å3": {"Tb": 15.4, "Re": 20.2}}, "structure": {"cell": {"a": 5.407, "c": 8.814}, "sites": [["Tb", "4f", "1/3", "2/3", 0.0617], ["Re", "2a", 0, 0, 0], ["Re", "6h", 0.8294, 0.6588, 0.25]], "relaxed_in": "r²SCAN", "starting_structure": "a calculated one from the Materials Project"}, "ground_state": {"method": "r²SCAN", "program": "our DFT code", "energy_above_hull_meV_per_atom": 0, "magnetic_order_without_4f_moments": "none"}, "run_times": {"this_property": ["Our DFT code, r²SCAN single point with Bader charges (12 atoms, 486 k-points): 56 s on 4 vCPUs (AMD EPYC)."]}}